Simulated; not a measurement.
{"formula": "LaAg5Ga2", "space_group": "Immm", "property": "electric field gradients and quadrupole couplings", "method": {"name": "r²SCAN", "program": "dft", "known_error": "In our tests on 74 crystals, 83 quadrupole couplings of various elements lay typically 10% from the measured ones, and within 25% four times in five, though small ones can be far off."}, "notes": ["The gradients are for atoms at rest. Vzz is the tensor's principal value of largest size. A coupling is the size of eQVzz/h, for the isotope's tabulated quadrupole moment Q (Stone, IAEA, INDC(NDS)-0833, 2021). A site's number counts its element's sites in the structure's order."], "caution": "Some of these results are doubtful; see the notes after them.", "structure": {"cell": {"a": 4.193, "b": 7.619, "c": 10.054}, "sites": [["La", "2a", 0, 0, 0], ["Ag", "2d", 0.5, 0, 0.5], ["Ag", "8l", 0, 0.1854, 0.3542], ["Ga", "4j", 0.5, 0, 0.2406]], "relaxed_in": "r²SCAN", "starting_structure": "a calculated one from the Alexandria database"}, "values": {"sites": {"La": {"Vzz_1e21_V_per_m2": -8.71, "asymmetry": 0.57, "isotope": "139La", "quadrupole_coupling_size_MHz": 43.4, "highest_NQR_line_MHz": 8.99}, "Ag1": {"Vzz_1e21_V_per_m2": 5.23, "asymmetry": 0.73}, "Ag2": {"Vzz_1e21_V_per_m2": -5.63, "asymmetry": 0.19}, "Ga": {"Vzz_1e21_V_per_m2": -3.82, "asymmetry": 0.88, "Vzz_axis": "along c (towards a neighbouring Ag)", "isotope": "69Ga", "quadrupole_coupling_size_MHz": 15.8, "highest_NQR_line_MHz": 8.85}}}, "ground_state": {"method": "r²SCAN", "program": "dft", "energy_above_hull_meV_per_atom": 98, "magnetic_order": "none"}, "notes_on_the_results": {"notes": ["By Löwdin's projections, Ga's p orbital along the axis of Vzz holds 0.98 electrons, and the two across it 0.88 each on average. These counts move charge from anions to cations, so they compare only between sites with like neighbours, and to about 0.03 electron. In our tests an imbalance of under 0.2 electron followed the gradient poorly.", "At La, Ag1 and Ag2, a coarser mesh of k-points may change the gradient by up to a quarter, or by 0.04 × 10²¹ V/m² where it is small.", "Where the asymmetry is near 1, Vzz's sign and axis say little."]}, "run_times": {"this_property": ["r²SCAN single point with electric field gradients, 2 runs (8 atoms): 14 s (1,215 k-points) and 25 s (2,560 k-points) on 16 vCPUs (AMD EPYC).", "r²SCAN single point (8 atoms, 540 k-points): 36 s on 4 vCPUs (AMD EPYC).", "Together these used 13 vCPU-minutes."]}}